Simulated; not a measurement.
{"reaction": "BMeF2 → BF2 + Me", "what": "Loss of Me from difluoro(methyl)borane as a radical, in the gas", "ligands": {"Me": "methyl"}, "about": "Each species is calculated as one uncharged molecule in vacuum, in its lowest form found, whatever its form in a real solid, liquid or vapour. Molecules are chosen to fill series, and some have never been made.", "series": ["Loss of Me from MMeF2 as a radical, in the gas", "Loss of X from BF2X as a radical, in the gas", "Loss of Me from BMeZ2 as a radical, in the gas", "Loss of Me from BMeₙF₃₋ₙ as a radical, in the gas"], "method": {"program": "The DFT code, in Gaussian basis sets, with all electrons and scalar relativity (X2C).", "structures": "Shapes, conformers and spins were searched with the learned potential OrbMol-v2. The lowest few of each spin were then relaxed in PBE0-D3(BJ), which also gave the harmonic vibrations. That used x2c-TZVPPall on C and H, and the energies' basis on other atoms.", "energies": "Single points on those structures, each with a search for lower electronic states, in x2c-TZVPPall (quadruple zeta from K on) with added diffuse functions, and with no counterpoise correction. Open shells are unrestricted, and so is a singlet where that lowers it. Each species has the spin that is lowest in ωB97M-V, which is the main method. ωB97M(2) is a double hybrid.", "CCSD(T)": "On restricted Hartree–Fock orbitals, in x2c-TZVPPall, plus MP2's change on going to x2c-QZVPPall with added diffuse functions. Hf to Hg instead have cc-pwCVTZ-PP and cc-pwCVQZ-PP, with core potentials. The valence is correlated, with any shells just under it, and the rest is frozen. It isn't extrapolated to a complete basis.", "thermal_terms": "An ideal gas at 1 bar, of rigid rotors with PBE0-D3(BJ)'s unscaled harmonic vibrations. The entropy of modes under about 100 cm⁻¹ is damped by Grimme's formula. Only one conformer counts, so entropies and free energies of floppy molecules are rough. All the methods share these terms, and the spin–orbit shift.", "charges_and_bond_orders": "Intrinsic charges and spin populations come from the DFT code's own form of intrinsic atomic orbitals, and bond orders are Wiberg–Mayer indices in similar orbitals.", "spin_orbit_coupling": "Only degenerate radicals' first-order lowering is counted, from their PBE0 orbitals, or for a free atom from the DFT code's built-in PBE atom."}, "check_against_measurements": "This reaction counts as unchecked, as the check had too few cases like it. On 36 measured main-group bond enthalpies (nearly all to H, halogens or alkyls, and none of them to Ga or In), ωB97M-V is off by a mean of 10 kJ/mol (3.1%), and passes the marks that were set beforehand.", "check_of_the_search": "Of 139 random reactions that were searched again, with 2.5 times the effort and other random starts, 0 of 263 species and 2 of 32 saddles came out over 4 kJ/mol lower. The largest fall in a barrier was 41 kJ/mol (13%). The reaction enthalpies moved by a mean of 0.1 kJ/mol (0.04%). That leaves out 1 whose repeat hadn't ended.", "products_less_reactants": {"enthalpy_at_298_K_kJ_per_mol": {"ωB97M-V": 467.6, "PBE0-D3(BJ)": 448.7, "r²SCAN-D4": 428.3, "ωB97M(2)": 462.7, "CCSD(T)": 455.7}, "agreement": "The 5 values agree on its sign. They span 39 kJ/mol, or 8% of ωB97M-V's.", "its_parts_kJ_per_mol": {"ωB97M-V electronic energy": 485.6, "spin–orbit shift": 0.0, "PBE0-D3(BJ) zero-point energy": -23.9, "heating to 298 K": 5.9}, "PBE0-D3(BJ)_entropy_at_298_K_J_per_mol_K": 152, "ωB97M-V_Gibbs_energy_at_1_bar_kJ_per_mol": {"298 K": 422, "500 K": 390, "700 K": 358}, "D3(BJ)_dispersion's_part_of_PBE0's_value_kJ_per_mol": 3.3}, "the_broken_bond_in_PBE0-D3(BJ)": {"ligand": "Me", "distances_Å": {"B–C": 1.554}, "bond_order": 1.01, "relaxed_force_constant_N_per_m": 402, "ligand's_intrinsic_charge_e": -0.15, "ligand's_Bader_charge_e": -0.63, "electronic_energy_to_part_the_unrelaxed_fragments_kJ_per_mol": 507, "their_relaxation_afterwards_kJ_per_mol": {"the rest": -4, "the ligand": -36}}, "ceilings_on_the_rate": {"method": "A rough ceiling, as no path was searched: the equilibrium constant, times the rate at which the two products would rejoin if every collision of hard spheres 5 Å across did so, and at most kT/h. A barrier to rejoining, a change of spin or the need to line up makes the real rate lower, perhaps by powers of ten. It's the forward rate alone, in the high-pressure limit, so a small molecule at a reactor's pressure can be far slower, and a surface far faster. The rates aren't checked against measurements, and an error of 10 kJ/mol changes one 8-fold at 300 °C. The methods share their entropies, whose error can be tenfold too, and isn't in the spread.", "200 °C": {"log10_of_the_rate_per_s": {"ωB97M-V": -33.5, "PBE0-D3(BJ)": -31.4, "r²SCAN-D4": -29.2, "ωB97M(2)": -33.0, "CCSD(T)": -32.2}, "spread_across_methods_in_powers_of_ten": 4.3, "in_ωB97M-V": {"set_by": "the products' parting", "ΔH_kJ_per_mol": 468, "log10_of_the_prefactor_of_exp(−ΔH/RT)_per_s": 18.2}}, "300 °C": {"log10_of_the_rate_per_s": {"ωB97M-V": -24.5, "PBE0-D3(BJ)": -22.8, "r²SCAN-D4": -20.9, "ωB97M(2)": -24.0, "CCSD(T)": -23.4}, "spread_across_methods_in_powers_of_ten": 3.6, "in_ωB97M-V": {"set_by": "the products' parting", "ΔH_kJ_per_mol": 468, "log10_of_the_prefactor_of_exp(−ΔH/RT)_per_s": 18.2}}, "400 °C": {"log10_of_the_rate_per_s": {"ωB97M-V": -18.1, "PBE0-D3(BJ)": -16.7, "r²SCAN-D4": -15.1, "ωB97M(2)": -17.8, "CCSD(T)": -17.2}, "spread_across_methods_in_powers_of_ten": 3.0, "in_ωB97M-V": {"set_by": "the products' parting", "ΔH_kJ_per_mol": 468, "log10_of_the_prefactor_of_exp(−ΔH/RT)_per_s": 18.2}}}, "species": [{"species": "BMeF2", "name": "difluoro(methyl)borane", "formula": "CH3BF2", "spin": "singlet", "starts_relaxed": {"by the learned potential": 24, "by DFT, until clearly higher": 3}, "in_PBE0-D3(BJ)": {"bonds_to_the_centre": [{"ligand": "Me", "count": 1, "distances_Å": {"B–C": 1.554}, "bond_order": 1.01, "relaxed_force_constant_N_per_m": 402, "ligand's_intrinsic_charge_e": -0.15}, {"ligand": "F", "count": 2, "distances_Å": {"B–F": 1.323}, "bond_order": 0.98, "relaxed_force_constant_N_per_m": 658, "ligand's_intrinsic_charge_e": -0.35}], "angles_degrees": {"C–B–F": [122], "F–B–F": [116]}, "centre's_charge_e": {"intrinsic": 0.85, "Bader": 2.31}, "dipole_moment_D": 1.69, "highest_filled_level_eV": -10.28, "orbital_gap_eV": 10.04, "zero_point_energy_kJ_per_mol": 120.9, "entropy_at_298_K_J_per_mol_K": 289, "strongest_harmonic_infrared_bands_[cm⁻¹,km/mol]": [[491, 17], [916, 51], [1277, 50], [1387, 622], [1462, 56]], "atoms_Å": "B 0.000 0.000 0.000; C 0.414 -0.394 -1.445; H -0.321 -1.103 -1.841; H 1.383 -0.892 -1.472; H 0.421 0.464 -2.117; F 0.417 -0.673 1.060; F -0.814 1.014 0.246"}}, {"species": "BF2", "name": "boron difluoride", "formula": "BF2", "spin": "doublet", "⟨S²⟩_in_ωB97M-V": 0.751, "starts_relaxed": {"by the learned potential": 8, "by DFT, until clearly higher": 3}, "in_PBE0-D3(BJ)": {"bonds_to_the_centre": [{"ligand": "F", "count": 2, "distances_Å": {"B–F": 1.306}, "bond_order": 1.06, "relaxed_force_constant_N_per_m": 706, "ligand's_intrinsic_charge_e": -0.33}], "angles_degrees": {"F–B–F": [121]}, "centre's_charge_e": {"intrinsic": 0.66, "Bader": 1.71}, "centre's_intrinsic_spin_population": 0.91, "dipole_moment_D": 0.26, "highest_filled_level_eV": -7.28, "orbital_gap_eV": 5.02, "zero_point_energy_kJ_per_mol": 18.8, "entropy_at_298_K_J_per_mol_K": 247, "strongest_harmonic_infrared_bands_[cm⁻¹,km/mol]": [[521, 23], [1172, 109], [1442, 375]], "atoms_Å": "B 0.000 0.000 0.000; F 0.551 0.352 -1.131; F 0.656 -0.706 0.882"}}, {"species": "Me", "name": "methyl radical", "formula": "CH3", "smiles": "[CH3]", "spin": "doublet", "⟨S²⟩_in_ωB97M-V": 0.753}], "run_times": ["search over shapes, conformers and spins, with the learned potential OrbMol-v2, 3 runs (3 to 7 atoms): 7 to 27 s each on 4 vCPUs (AMD EPYC).", "PBE0-D3(BJ) relaxations and vibrations, in the DFT code, 3 runs (3 to 7 atoms): 14 to 82 s each on 4 vCPUs (AMD EPYC, Intel Xeon).", "single points in four functionals, with PBE0's charges and bond orders, in the DFT code, 3 runs (3 to 7 atoms): 10 to 38 s each on 4 vCPUs (AMD EPYC).", "CCSD(T) in a triple-zeta basis, and MP2 in a quadruple-zeta one, in the DFT code (7 atoms): 18 s on 8 vCPUs (AMD EPYC).", "CCSD(T) in a triple-zeta basis, and MP2 in a quadruple-zeta one, in the DFT code, 2 runs (3 to 4 atoms): 4 to 5 s each on 4 vCPUs (AMD EPYC).", "PBE0-D3(BJ) single points of the two unrelaxed fragments, in the DFT code (3 atoms): 5 s on 4 vCPUs (AMD EPYC)."]}